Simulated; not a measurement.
{"formula": "Sr5Cr2N6", "space_group": "C2/c", "property": "Bader charges", "method": {"name": "r²SCAN, with Bader's analysis of the density", "program": "our DFT code", "known_error": "In our tests on over 100 crystals, our DFT code's and VASP's mean charges of an element differed by 0.01 e in the median, and by about 0.3 e at most, in perchlorates, where our DFT code's match a calculation with all the electrons."}, "notes": ["Sites are numbered by element in the order of the structure's list, and are given only where an element's atoms differ by 0.05 e or more.", "A Bader charge is not an oxidation state: in a salt it's usually smaller, and in an alloy it also counts how the atoms share the space.", "Our own script averages the atoms' charges, and gives any maximum of the density on a bond between two like atoms of a non-metal or metalloid to those atoms.", "The remaining notes are on the crystal's structure and ground state.", "r²SCAN can choose the wrong magnetic order, or give one to a crystal that really has none."], "caution": "The crystal's structure or ground state is in some doubt; see the notes after the results.", "structure": {"cell": {"a": 10.252, "b": 6.514, "c": 13.527, "beta": 101.35}, "sites": [["Sr", "4e", 0, 0.1128, 0.25], ["Sr", "8f", 0.0684, 0.2348, 0.9969], ["Sr", "8f", 0.1583, 0.4159, 0.7161], ["Cr", "8f", 0.2246, 0.3628, 0.4277], ["N", "8f", 0.0636, 0.4477, 0.3724], ["N", "8f", 0.1509, 0.0483, 0.6427], ["N", "8f", 0.2234, 0.0668, 0.436]], "relaxed_in": "r²SCAN", "starting_structure": "a calculated one from the Materials Project"}, "values": {"mean_charges_e": {"Sr": 1.43, "Cr": 1.49, "N": -1.69}, "charges_of_unlike_sites_e": {"Sr1": 1.42, "Sr2": 1.47, "Sr3": 1.39, "N1": -1.67, "N2": -1.76, "N3": -1.63}, "mean_basin_volumes_Å3": {"Sr": 18.7, "Cr": 8.8, "N": 18.4}}, "ground_state": {"method": "r²SCAN", "program": "our DFT code", "energy_above_hull_meV_per_atom": 67, "magnetic_order": "antiferromagnetic"}, "notes_on_the_results": {"notes": ["The remaining notes are on the crystal's structure and ground state.", "Calculated moments can open a gap as narrow as this crystal's in one that is really a metal, as r²SCAN's do in TaSe₂, though a real gap may also be wider."]}, "run_times": {"this_property": ["Our DFT code, r²SCAN single point with Bader charges (26 atoms, 100 k-points, spin-polarised): 2.0 min on 16 vCPUs (AMD EPYC)."]}}